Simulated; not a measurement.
{"formula": "Cs2KAg2Br7", "space_group": "I4/mmm", "property": "electric field gradients and quadrupole couplings", "method": {"name": "r²SCAN+rVV10", "program": "dft", "known_error": "In our tests on 74 crystals, 83 quadrupole couplings of various elements lay typically 10% from the measured ones, and within 25% four times in five, though small ones can be far off."}, "notes": ["The gradients are for atoms at rest. Vzz is the tensor's principal value of largest size. A coupling is the size of eQVzz/h, for the isotope's tabulated quadrupole moment Q (Stone, IAEA, INDC(NDS)-0833, 2021). A site's number counts its element's sites in the structure's order."], "caution": "Some of these results are doubtful; see the notes after them.", "values": {"sites": {"Cs": {"Vzz_1e21_V_per_m2": -0.41, "asymmetry": 0.0, "isotope": "133Cs", "quadrupole_coupling_size_MHz": 0.034, "highest_NQR_line_MHz": 0.007}, "K": {"Vzz_1e21_V_per_m2": -0.03}, "Ag": {"Vzz_1e21_V_per_m2": null}, "Br1": {"Vzz_1e21_V_per_m2": 57.4, "asymmetry": 0.0, "Vzz_axis": "along c (towards a neighbouring Ag)", "isotope": "79Br", "quadrupole_coupling_size_MHz": 428, "highest_NQR_line_MHz": 214}, "Br2": {"Vzz_1e21_V_per_m2": 21.3, "asymmetry": 0.0, "Vzz_axis": "along c (towards a neighbouring Ag)", "isotope": "79Br", "quadrupole_coupling_size_MHz": 159, "highest_NQR_line_MHz": 79.4}, "Br3": {"Vzz_1e21_V_per_m2": 41.3, "asymmetry": 0.04, "Vzz_axis": "at right angles to c (towards a neighbouring Ag)", "isotope": "79Br", "quadrupole_coupling_size_MHz": 308, "highest_NQR_line_MHz": 154}}}, "structure": {"cell": {"a": 5.36, "c": 27.704}, "sites": [["Cs", "4e", 0, 0, 0.1787], ["K", "2a", 0, 0, 0], ["Ag", "4e", 0, 0, 0.4047], ["Br", "2b", 0, 0, 0.5], ["Br", "4e", 0, 0, 0.3079], ["Br", "8g", 0, 0.5, 0.0877]], "relaxed_in": "r²SCAN+rVV10", "starting_structure": "a calculated one from the Alexandria database"}, "ground_state": {"method": "r²SCAN+rVV10", "program": "dft", "energy_above_hull_meV_per_atom": 31, "magnetic_order": "none"}, "notes_on_the_results": {"notes": ["In 10²¹ V/m², Vzz comes out as −0.86 (asymmetry 0.00) at Ag. That isn't given as a value, since it changes much with the k-points.", "By Löwdin's projections, Br1's p orbital along the axis of Vzz holds 1.51 electrons, and the two across it 1.96 each on average; Br2's p orbital along the axis of Vzz holds 1.72 electrons, and the two across it 1.87 each on average; Br3's p orbital along the axis of Vzz holds 1.63 electrons, and the two across it 1.91 each on average. These counts move charge from anions to cations, so they compare only between sites with like neighbours, and to about 0.03 electron. In our tests such counts followed large changes of a gradient, but not always those of about 10%.", "At Cs and K, a coarser mesh of k-points may change the gradient by up to a quarter, or by 0.04 × 10²¹ V/m² where it is small.", "At K the asymmetry comes out as 0.00, and 39K's coupling and highest NQR line as 0.047 and 0.024 MHz. Only Vzz is given as a value, and it shows only that the gradient is near zero, since in a metal so small a one may be mostly the k-mesh's noise.", "The remaining notes are on the crystal's structure and ground state.", "By the formula's charges, there are holes on its Ag or its anions, which r²SCAN+rVV10 may spread too far. So the real crystal may have moments or a gap, as most other salts with such holes do in our calculations."]}, "run_times": {"this_property": ["r²SCAN+rVV10 single point with electric field gradients, 2 runs (12 atoms): 11 s (243 k-points) and 20 s (576 k-points) on 16 vCPUs (Intel Xeon).", "r²SCAN+rVV10 single point (12 atoms, 243 k-points): 17 s on 16 vCPUs (Intel Xeon).", "Together these used 13 vCPU-minutes."]}}